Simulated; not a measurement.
{"formula": "Sr2LaPaS6", "space_group": "R3", "property": "band gap", "method": {"name": "HSE06, without phonons or spin–orbit coupling, but for the values that name the coupling", "program": "dft", "known_error": "In our three tests on gaps that end in an empty f level, HSE06 without spin–orbit coupling lay 0 to 1.1 eV above the measured optical gap."}, "notes": ["The change that spin–orbit coupling makes to the gap is from HSE06 made self-consistent with it.", "Coordinates of k are in the reciprocal axes of the conventional cell.", "The remaining notes are on the crystal's structure and ground state.", "Few compounds of Pa have been made, so a missing competing phase is likelier than usual."], "values": {"band_gap_eV": 3.37, "gap_type": "direct", "valence_top_at": "zone-boundary point k = (0.5, 0, 0.5)", "conduction_bottom_at": "zone-boundary point k = (0.5, 0, 0.5)", "least_direct_gap_eV": 3.37, "band_gap_with_spin_orbit_eV": 3.18, "gap_type_with_spin_orbit": "indirect, but nearly direct", "least_direct_gap_with_spin_orbit_eV": 3.21}, "structure": {"cell": {"a": 7.289, "c": 18.59}, "sites": [["Sr", "3a", 0, 0, 0], ["Sr", "3a", 0, 0, 0.4941], ["La", "3a", 0, 0, 0.2138], ["Pa", "3a", 0, 0, 0.7076], ["S", "9b", 0.0585, 0.3358, 0.7805], ["S", "9b", 0.0663, 0.6957, 0.2843]], "relaxed_in": "r²SCAN+rVV10", "starting_structure": "a calculated one from the Alexandria database"}, "ground_state": {"method": "r²SCAN+rVV10", "program": "dft", "energy_above_hull_meV_per_atom": 65, "band_gap_eV": 2.36, "band_gap_with_spin_orbit_eV": 2.17, "magnetic_order": "none"}, "run_times": {"this_property": ["HSE06 single point with band energies, 2 runs (10 atoms, bands at 3 k-points): 53 s (16 k-points) and 1.8 min (50 k-points) on 16 vCPUs (Intel Xeon).", "HSE06+SOC single point with band energies (10 atoms, 16 k-points, bands at 3 k-points): 3.6 min on 16 vCPUs (Intel Xeon).", "Together these used 99 vCPU-minutes."]}}